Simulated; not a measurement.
{"material": "amorphous SiO₂/largely crystalline HfO₂ with an oxide layer of 75% Po and 25% Lu", "family": "dipole layers between amorphous silica and largely crystalline hafnia", "design": {"dopant": "Lu", "codopant": "Po", "share": 75}, "added_cations_1e14_per_cm2": {"Lu": 1.81, "Po": 5.44}, "method": "Learned potentials made this structure. NEP89 quenched the two films, and PET-MAD relaxed them, and then, with every mass set to 25 u, melted the middle of the stack at 5000 K, held it at 3200 K for 4.5 ps, cooled it to 1400 K in 9 ps and then to 100 K, and relaxed it. r²SCAN at 500 eV (PAW, Γ point, dipole correction) then relaxed it for up to 12 steps, towards 0.12 eV/Å. Atoms tagged 0 stayed where the potentials put them, and those tagged 2 moved as one body. The undoped stacks' and crystalline oxides' values were calculated beforehand in the DFT code, with the same PAW files. A threshold shift is the vacuum step of a blank, which is the same stack with a layer of HfO₂, less this stack's.", "check_against_measurements": "This method missed its check: for six elements, differences between mean shifts were 0.32 V off, where 0.25 was allowed and predicting no change gives 0.44. That supports a large change's direction, and not its size. The other quantities are unchecked. No measured shift was compared for Lu. No measured shift was compared for Po.", "limits": "There is no silicon channel, gate metal or fixed charge, and the layer was put at the interface by hand. The potentials have no explicit long-range electrostatics. PET-MAD's energies favour large dipoles more than r²SCAN's do, so it probably exaggerates differences between layers. The slab's free faces can set its gap. The melt's height is fixed by an assumed volume for each oxide, which the added thickness mostly repeats.", "note": "This is one small glass. Its step scatters from glass to glass by 0.6 to 1.2 V, depending on the layer, so only the mean of many is a prediction. A state's shares are as the DFT code divides it among the atoms, and another division would give other shares.", "zero_of_the_shifts": "The blank only adds HfO₂ to HfO₂, which should shift nothing, yet its vacuum step lies 0.26 ± 0.05 V from that of the stack with no layer, for an unknown cause. So the zero of these shifts is unsure by about that much, and those from the blank were mostly more negative than the measured ones.", "threshold_shift_of_all_cells_V": {"mean": -0.796, "standard_error": 0.071, "cells": 125, "mean_from_the_stack_with_no_layer": -0.527}, "r2SCAN": {"vacuum_step_hafnia_less_silica_eV": -0.119, "slab_gap_eV": 2.67, "highest_filled_state_shares": {"Si": 0.0, "O": 0.95, "Hf": 0.03, "Lu": 0.01, "Po": 0.01}, "lowest_empty_state_shares": {"Si": 0.02, "O": 0.48, "Hf": 0.01, "Lu": 0.0, "Po": 0.49}, "threshold_shift_V": -1.747, "largest_force_left_eV_per_angstrom": 0.068, "dopants": {"Lu": {"effective_coordination_number": 5.7, "oxygen_bond_angstrom": 2.235, "share_of_its_oxygens_on_Si": 0.17, "share_of_its_oxygens_on_Hf": 0.83}, "Po": {"effective_coordination_number": 3.64, "oxygen_bond_angstrom": 2.08, "share_of_its_oxygens_on_Si": 0.43, "share_of_its_oxygens_on_Hf": 0.43}}, "Si_O_Si_bridges": 40, "oxygens_on_one_Si": 16, "O_O_bonds": 0}, "structure_from_the_learned_potentials": {"cell_angstrom": [10.5, 10.5, 29.0], "elements": "Si O O O O Si O Si O O O O O O O O Si O O O O Si Si O Si Si Si Si O O O O O O O O O Si O O O Si Si O O O Si O Si Si Si Si O O Si O O O O O O O Si Si O O Si Si O Si O O O O O O O Hf O O O O O O Hf Hf Hf Hf Hf Hf Hf O O Hf Hf Hf Hf Hf Hf Hf Hf Hf Hf O O O O O Hf O O O Hf O O Hf O O O O O O O O O O O O O Hf O O Hf O O O O O Hf O O O O O Lu O Po O O Po O O O O O O O O O Lu Po O Po Po O Po O", "tags": "00000110011001011111111110001000100000011011111001110100100101001111111022111212111212111222212111111221221221112122111222122212221122221112211211111111111111111111111", "positions_angstrom": [[9.438, 1.567, 7.178], [3.667, 6.087, 7.338], [10.252, 8.343, 5.558], [7.912, 2.169, 7.331], [0.241, 3.894, 8.46], [9.258, 8.596, 12.358], [10.207, 0.868, 10.956], [0.986, 3.529, 7.086], [6.335, 0.138, 7.093], [7.194, 5.662, 10.945], [7.524, 0.569, 17.975], [3.45, 8.221, 8.861], [4.907, 9.695, 5.201], [1.894, 2.044, 10.208], [9.073, 8.654, 8.057], [1.949, 0.381, 15.299], [10.008, 7.233, 15.019], [6.148, 0.45, 13.945], [0.928, 5.518, 10.48], [5.127, 0.796, 16.402], [0.314, 1.931, 13.358], [6.302, 6.889, 10.472], [5.401, 10.207, 15.229], [0.993, 7.858, 15.188], [10.228, 4.979, 9.539], [6.342, 1.71, 7.448], [2.511, 9.424, 8.271], [1.383, 8.343, 5.761], [7.749, 9.198, 12.511], [2.467, 2.821, 7.209], [5.47, 8.047, 7.141], [5.261, 2.635, 6.632], [6.829, 3.093, 11.079], [9.355, 0.16, 6.398], [1.267, 4.969, 6.412], [10.402, 2.577, 6.322], [9.43, 6.233, 8.798], [3.481, 10.419, 5.613], [10.253, 1.352, 8.572], [1.656, 10.158, 9.413], [5.205, 6.393, 9.362], [2.72, 5.62, 6.091], [1.912, 1.918, 18.948], [9.203, 4.103, 10.445], [5.888, 1.82, 8.995], [5.549, 7.62, 11.706], [2.812, 2.043, 11.573], [7.583, 8.795, 5.813], [6.082, 9.27, 6.278], [5.83, 1.931, 10.589], [7.086, 0.183, 12.646], [8.889, 7.698, 9.345], [2.229, 6.995, 5.328], [10.269, 9.812, 12.861], [9.071, 9.065, 6.469], [2.196, 9.582, 5.043], [4.777, 4.995, 12.464], [1.453, 8.596, 7.367], [3.56, 4.339, 5.425], [7.294, 7.844, 9.637], [3.37, 10.364, 7.253], [9.549, 8.134, 10.807], [4.518, 7.212, 8.15], [3.714, 2.834, 6.112], [8.34, 1.207, 12.74], [8.291, 4.333, 12.907], [9.911, 0.908, 12.532], [7.885, 4.278, 11.359], [0.517, 1.096, 19.234], [0.759, 0.979, 9.759], [6.243, 0.538, 11.308], [3.457, 1.497, 5.182], [0.249, 9.718, 21.931], [3.753, 1.944, 22.139], [1.681, 9.366, 18.1], [1.991, 3.184, 20.071], [2.735, 0.704, 12.437], [7.252, 0.471, 23.52], [7.323, 3.076, 18.5], [7.248, 9.717, 21.933], [7.1, 8.241, 18.257], [5.534, 3.312, 20.366], [9.493, 7.442, 13.455], [5.5, 6.878, 23.951], [5.678, 1.795, 18.055], [3.751, 0.47, 23.518], [8.977, 1.825, 19.046], [7.195, 9.665, 19.765], [3.897, 4.455, 19.752], [2.0, 8.309, 22.415], [9.001, 3.062, 22.435], [8.998, 4.436, 23.904], [2.001, 1.621, 23.955], [8.237, 9.658, 16.569], [5.5, 8.308, 22.415], [0.184, 9.509, 19.716], [3.072, 3.89, 16.35], [8.707, 4.165, 16.685], [3.787, 9.583, 19.726], [7.17, 4.636, 19.787], [0.244, 5.166, 19.815], [7.249, 5.728, 23.53], [3.75, 5.728, 23.529], [5.431, 5.711, 19.36], [8.999, 6.877, 23.95], [5.499, 9.682, 23.882], [5.545, 0.428, 19.488], [1.998, 4.436, 23.904], [5.501, 3.06, 22.436], [9.504, 9.268, 18.079], [8.855, 0.321, 20.268], [5.495, 8.586, 20.376], [0.25, 5.727, 23.528], [8.797, 5.878, 20.069], [3.748, 4.468, 21.95], [0.251, 0.471, 23.518], [4.267, 3.272, 14.972], [3.156, 0.943, 19.198], [9.321, 0.214, 15.451], [0.249, 4.469, 21.949], [5.5, 4.436, 23.904], [7.25, 4.47, 21.949], [9.317, 3.19, 14.977], [0.25, 1.946, 22.14], [9.003, 9.681, 23.883], [1.999, 6.877, 23.948], [9.635, 2.514, 17.324], [3.75, 7.192, 22.134], [0.249, 7.191, 22.132], [9.0, 8.307, 22.415], [2.046, 8.764, 20.422], [1.422, 3.752, 15.162], [2.002, 3.06, 22.435], [9.001, 1.62, 23.957], [7.25, 7.191, 22.132], [7.252, 1.946, 22.141], [9.146, 3.381, 20.294], [2.273, 5.658, 19.317], [8.859, 7.186, 18.446], [5.503, 1.621, 23.958], [2.001, 9.683, 23.884], [6.398, 9.059, 15.772], [8.897, 8.37, 20.306], [3.745, 9.716, 21.93], [0.335, 1.699, 15.753], [6.046, 5.701, 14.725], [2.934, 5.12, 11.091], [2.366, 3.498, 12.25], [7.528, 5.653, 17.761], [2.038, 7.428, 17.694], [8.97, 7.698, 16.19], [0.337, 7.249, 19.134], [10.101, 5.071, 17.959], [1.86, 2.505, 17.43], [3.976, 8.096, 18.216], [6.846, 3.426, 16.093], [4.261, 3.352, 18.051], [9.834, 5.599, 15.213], [3.734, 5.748, 16.659], [5.583, 6.772, 17.45], [2.19, 9.641, 13.867], [4.138, 9.36, 14.581], [4.706, 6.778, 13.42], [10.469, 4.184, 13.686], [4.33, 2.336, 11.049], [6.119, 3.68, 14.24], [2.692, 6.582, 12.445]]}, "structure_after_r2SCAN": {"cell_angstrom": [10.5, 10.5, 29.0], "elements": "Si O O O O Si O Si O O O O O O O O Si O O O O Si Si O Si Si Si Si O O O O O O O O O Si O O O Si Si O O O Si O Si Si Si Si O O Si O O O O O O O Si Si O O Si Si O Si O O O O O O O Hf O O O O O O Hf Hf Hf Hf Hf Hf Hf O O Hf Hf Hf Hf Hf Hf Hf Hf Hf Hf O O O O O Hf O O O Hf O O Hf O O O O O O O O O O O O O Hf O O Hf O O O O O Hf O O O O O Lu O Po O O Po O O O O O O O O O Lu Po O Po Po O Po O", "tags": "00000110011001011111111110001000100000011011111001110100100101001111111022111212111212111222212111111221221221112122111222122212221122221112211211111111111111111111111", "positions_angstrom": [[9.438, 1.567, 7.178], [3.667, 6.087, 7.338], [10.252, 8.343, 5.558], [7.912, 2.169, 7.331], [0.241, 3.894, 8.46], [9.254, 8.505, 12.295], [10.139, 0.741, 10.924], [0.986, 3.529, 7.086], [6.335, 0.138, 7.093], [7.167, 5.6, 10.916], [7.592, 0.481, 17.841], [3.45, 8.221, 8.861], [4.907, 9.695, 5.201], [1.814, 2.034, 10.245], [9.073, 8.654, 8.057], [1.898, 0.202, 15.215], [10.035, 7.127, 14.89], [6.077, 0.235, 13.841], [0.899, 5.452, 10.529], [5.159, 0.618, 16.301], [0.287, 1.84, 13.274], [6.291, 6.851, 10.493], [5.375, 9.993, 15.156], [1.019, 7.767, 14.99], [10.214, 4.965, 9.544], [6.342, 1.71, 7.448], [2.511, 9.424, 8.271], [1.383, 8.343, 5.761], [7.733, 9.077, 12.402], [2.467, 2.821, 7.209], [5.47, 8.047, 7.141], [5.261, 2.635, 6.632], [6.793, 3.022, 11.072], [9.355, 0.16, 6.398], [1.267, 4.969, 6.412], [10.402, 2.577, 6.322], [9.43, 6.233, 8.798], [3.481, 10.419, 5.613], [10.253, 1.352, 8.572], [1.656, 10.154, 9.408], [5.205, 6.393, 9.356], [2.72, 5.62, 6.091], [1.963, 1.804, 18.809], [9.155, 4.053, 10.369], [5.856, 1.807, 8.975], [5.519, 7.499, 11.762], [2.78, 1.971, 11.58], [7.583, 8.795, 5.813], [6.082, 9.27, 6.278], [5.792, 1.872, 10.568], [7.045, 0.044, 12.563], [8.88, 7.683, 9.33], [2.229, 6.995, 5.328], [10.242, 9.711, 12.843], [9.071, 9.065, 6.469], [2.196, 9.582, 5.043], [4.771, 4.866, 12.386], [1.453, 8.596, 7.367], [3.56, 4.339, 5.425], [7.295, 7.82, 9.675], [3.37, 10.364, 7.253], [9.6, 8.101, 10.749], [4.518, 7.212, 8.15], [3.714, 2.834, 6.112], [8.284, 1.081, 12.712], [8.299, 4.235, 12.844], [9.862, 0.796, 12.51], [7.86, 4.21, 11.315], [0.568, 0.987, 19.089], [0.723, 0.944, 9.771], [6.216, 0.453, 11.23], [3.457, 1.497, 5.182], [0.307, 9.607, 21.792], [3.811, 1.833, 22.0], [1.692, 9.249, 17.965], [2.037, 3.078, 19.918], [2.696, 0.62, 12.408], [7.31, 0.361, 23.381], [7.391, 2.977, 18.413], [7.306, 9.606, 21.794], [7.16, 8.14, 18.125], [5.58, 3.199, 20.216], [9.478, 7.304, 13.334], [5.558, 6.768, 23.812], [5.755, 1.696, 17.915], [3.809, 0.359, 23.38], [9.039, 1.722, 18.934], [7.256, 9.561, 19.653], [3.94, 4.32, 19.633], [2.058, 8.198, 22.277], [9.059, 2.951, 22.296], [9.056, 4.325, 23.766], [2.059, 1.511, 23.816], [8.254, 9.553, 16.463], [5.558, 8.198, 22.276], [0.244, 9.409, 19.579], [3.137, 3.787, 16.201], [8.755, 4.074, 16.618], [3.855, 9.487, 19.621], [7.203, 4.545, 19.674], [0.27, 5.052, 19.72], [7.307, 5.617, 23.391], [3.808, 5.618, 23.39], [5.449, 5.593, 19.225], [9.057, 6.766, 23.812], [5.557, 9.572, 23.743], [5.607, 0.325, 19.336], [2.056, 4.325, 23.765], [5.559, 2.949, 22.297], [9.546, 9.16, 17.941], [8.918, 0.218, 20.144], [5.556, 8.482, 20.231], [0.308, 5.617, 23.39], [8.84, 5.777, 19.956], [3.806, 4.357, 21.811], [0.309, 0.361, 23.38], [4.326, 3.136, 14.821], [3.2, 0.836, 19.097], [9.312, 0.144, 15.35], [0.307, 4.359, 21.81], [5.558, 4.326, 23.765], [7.308, 4.359, 21.81], [9.308, 3.099, 14.89], [0.308, 1.836, 22.001], [9.061, 9.57, 23.744], [2.057, 6.767, 23.81], [9.73, 2.471, 17.246], [3.808, 7.081, 21.995], [0.307, 7.08, 21.993], [9.058, 8.196, 22.277], [2.117, 8.626, 20.272], [1.454, 3.645, 15.045], [2.06, 2.95, 22.296], [9.059, 1.51, 23.818], [7.308, 7.08, 21.994], [7.31, 1.835, 22.002], [9.241, 3.296, 20.146], [2.332, 5.545, 19.142], [8.928, 7.078, 18.33], [5.561, 1.51, 23.819], [2.059, 9.572, 23.745], [6.405, 8.85, 15.658], [8.95, 8.267, 20.161], [3.803, 9.606, 21.792], [0.368, 1.606, 15.655], [6.193, 5.484, 14.595], [2.918, 5.044, 11.132], [2.367, 3.438, 12.26], [7.559, 5.542, 17.644], [2.085, 7.318, 17.632], [9.011, 7.606, 16.052], [0.397, 7.136, 19.027], [10.126, 5.029, 17.835], [1.931, 2.385, 17.289], [4.011, 7.981, 18.097], [6.883, 3.193, 16.04], [4.327, 3.26, 17.884], [9.905, 5.502, 15.109], [3.798, 5.658, 16.38], [5.636, 6.701, 17.349], [2.172, 9.478, 13.797], [4.087, 9.147, 14.563], [4.741, 6.554, 13.461], [10.479, 4.075, 13.62], [4.291, 2.262, 11.016], [6.219, 3.463, 14.191], [2.67, 6.42, 12.541]]}, "run_times": ["melt and quench of 2 cells with the learned potential PET-MAD, 64 runs (167 atoms): 2,198 to 5,566 s each on 4 vCPUs (AMD EPYC, Intel Xeon).", "r²SCAN relaxation, 126 runs (167 atoms): 464 to 2,508 s each on 16 vCPUs (AMD EPYC, Intel Xeon).", "HSE06 single point, 4 runs (167 atoms): 649 to 1,400 s each on 16 vCPUs (AMD EPYC, Intel Xeon)."]}